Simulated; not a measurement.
{"formula": "BaCaMgBi2", "space_group": "Cmc2_1", "property": "refractive index and optical absorption", "method": {"name": "r²SCAN+rVV10 by independent particles, moved to HSE06's gap, without excitons, local fields, phonons or spin–orbit coupling", "program": "dft", "known_error": "In our test on PbTe, whose gap spin–orbit coupling nearly closes, this method falsely made it a solar cell of 28% efficiency."}, "notes": ["If p, d or f levels of Bi form a band edge, spin–orbit coupling mixes them, which can brighten a weak or forbidden transition, though not one that parity forbids, and can shrink the spread between polarisations.", "The onsets share the error of HSE06's gap. In our tests on 56 compounds of Tl, Pb or Bi, HSE06 without spin–orbit coupling missed the measured gap by 0.5 eV on average, and was usually too wide.", "Coordinates of k are in the reciprocal axes of the conventional cell.", "The remaining notes are on the crystal's structure and ground state.", "Without spin–orbit coupling, the gap in r²SCAN+rVV10 of a compound of Pb, Bi or Po can be far wider than the real one, as it is in PbTe and Bi₂Te₃.", "With spin–orbit coupling a gap in r²SCAN+rVV10 is usually too narrow, so it needn't be nearer the real one than the gap without."], "caution": "Some of these results are doubtful; see the notes after them.", "structure": {"cell": {"a": 4.859, "b": 18.966, "c": 7.509}, "sites": [["Ba", "4a", 0, 0.1978, 0], ["Ca", "4a", 0, 0.0195, 0.2917], ["Mg", "4a", 0, 0.4067, 0.1185], ["Bi", "4a", 0, 0.1655, 0.5151], ["Bi", "4a", 0, 0.4406, 0.5102]], "relaxed_in": "r²SCAN+rVV10", "starting_structure": "a calculated one from the Open Quantum Materials Database"}, "values": {"refractive_index_at_long_wavelengths": 3.28, "electronic_permittivity": 10.8, "refractive_index_at_589_nm": 4.47, "refractive_index_at_589_nm_by_polarisation": {"along a": 4.75, "along b": 4.43, "along c": 4.24}, "birefringence_at_long_wavelengths": 0.079, "birefringence_at_589_nm": 0.508, "abbe_number": null, "onset_of_direct_absorption_at_1_per_μm_eV": 1.27, "onset_above_band_gap_eV": 0.67, "onset_of_direct_absorption_at_10_per_μm_eV": 1.96, "direct_absorption_at_589_nm_per_μm": 19, "efficiency_of_an_ideal_solar_cell_0.5_μm_thick_by_direct_absorption_percent": 12.2}, "ground_state": {"method": "r²SCAN+rVV10", "program": "dft", "energy_above_hull_meV_per_atom": 0, "magnetic_order": "none"}, "notes_on_the_results": {"notes": ["Spin–orbit coupling takes much of HSE06's gap, so this spectrum, which lacks it, may be far from the real one.", "Every transition is moved up by 0.15 eV, which makes the least direct gap 0.91 eV, as in HSE06. The band gap in HSE06 is 0.60 eV, and without phonons nothing is absorbed between the two.", "The transition across r²SCAN+rVV10's least direct gap, at a point near k = (0, 0.48, 0), is weak: its Kane energy 2|p|²/m is 0.21 eV, as a mean over polarisations (0.00 along a, 0.04 along b and 0.60 along c). The first transition at that point whose mean Kane energy is 1 eV or more lies 1.04 eV higher.", "Direct absorption that is under 1 per μm, but can still matter in a thick piece, begins at the least direct gap of 0.91 eV.", "Some polarisation reaches 1 per μm at 0.95 eV, and at 1.50 eV all of them do, a spread of 0.55 eV. By axis, it is first reached at 1.50 eV along a, 1.41 eV along b and 0.95 eV along c.", "Up to 8 eV, the mean ε₂, smoothed, has a peak of 16 at 3.5 eV.", "Light of 589 nm lies above the direct gap, so the index there is the real part of a complex one, which we haven't tested and which can change fast with the wavelength. The mean index doesn't rise from 656 nm to 486, where it is 4.25 and 3.96, so it has no Abbe number.", "Sunlight (AM1.5G) offers 62.5 mA/cm² above the band gap of 0.60 eV, of which a film 500 nm thick on a mirror, with no reflection at its front, absorbs 41.9 by direct transitions. With only the radiative loss of a perfect absorber with that gap, a film's efficiency would be 12.2%. With so indirect a gap a real film also absorbs with a phonon's help, as silicon does, and could be far more efficient.", "Spin–orbit coupling, which is left out, narrows the least direct gap by 0.42 eV, and may move the onsets by as much. A solar cell's efficiency could be far from this one.", "Spin–orbit coupling may invert these bands, which would make this spectrum's edge false."]}, "run_times": {"this_property": ["HSE06 single point with band energies (10 atoms, 48 k-points, bands at 2 k-points): 46 s on 16 vCPUs (AMD EPYC).", "r²SCAN+rVV10 single point with independent-particle optics, 2 runs (10 atoms, 135 k-points): 66 s (1 k-point for the optics, 38 empty bands) and 18 min (80 empty bands) on 4 vCPUs (AMD EPYC).", "Together these used 87 vCPU-minutes."]}}